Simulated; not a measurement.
{"title": "A matched pair for the selective deposition of Ru: Ru(tmm)(CO)₃, with aniline as the inhibitor, on oxidised Ru and on SiO₂", "precursor": "Ru(tmm)(CO)₃ [tricarbonyl(trimethylenemethane)ruthenium]", "inhibitor": "aniline", "co-reactant": "H₂ [hydrogen]", "series": ["Selective deposition: Ru(tmm)(CO)₃ [tricarbonyl(trimethylenemethane)ruthenium], after aniline, on two surfaces. The first is each member in turn, and the second is amorphous SiO₂ with 4.1 OH per nm²", "Selective deposition: Ru(tmm)(CO)₃ [tricarbonyl(trimethylenemethane)ruthenium], after each inhibitor, on two surfaces. The first is a disordered RuO₂ layer on Ru(0001), with 3.8 OH per nm² (a model of ruthenium's native oxide), and the second is amorphous SiO₂ with 4.1 OH per nm²"], "method": "Plane-wave PAW DFT, on periodic slabs. Learned potentials quenched any glass and proposed the poses and paths, and r²SCAN+rVV10 refined the lowest, so it gives the structures, bond lengths and charges. The other functionals' energies are single points on those structures, with hybrids only where the slab has a gap. A lower pose or path may exist, and only a few sorts of first reaction were searched. On a layer those were up to three sorts at what is left of the surface, and one attack on the inhibitor.", "known_errors": "Such calculations failed our test of whether they predict a measured selectivity. A kinetic rule, which we fixed beforehand, turned their energies into a call of growth on one surface, on the other, or with no selectivity. It was right for 22 of 50 published cases (44%), where always saying “no selectivity” is right for 25. Of the 25 selective cases it got 6 and had 3 backwards, and it called 9 of the other 25 selective. Where all the functionals agreed it was right for 19 of 38. On 24 further cases it got 11, as does that same guess. This tests the slabs, the energies and that rule together, and says nothing of any one energy's accuracy. The simpler comparisons of rates that are given here weren't tested themselves, and neither they nor the methods' agreement should be read as a forecast of whether or where a film grows. Each surface is one small, ideal patch, which is taken to stay as it is. A rate is that of the most reactive site that was found, however scarce, so a face with few such sites can seem as reactive as one with many. Steps, grain boundaries, dirt, later reactions, the precursor's decomposition in the gas and the growth of nuclei are left out, so a ratio of first steps' rates isn't a film's selectivity. This method's transition states missed our check against measurements: r²SCAN+rVV10 put 18 of 19, mostly of small molecules on silicon and metals, lower against the gas than experiments do, and was off by 0.38 eV on average (76% of their mean size, or 3.7 decades in a rate at 250 °C), and rev-vdW-DF2 by 0.30 eV (59%). A second check judged r²SCAN+rVV10's mean errors by pass marks that we fixed beforehand. Its measurements are mostly of small molecules, and its desorptions mostly of weakly bound ones, near 200 K. The 55 free-energy barriers to desorption from metals were 22% off, mostly too high, which passes, but is no better than guessing one value for all (rev-vdW-DF2 was 30% off, mostly too low, and misses). Without Au and Ag r²SCAN+rVV10's error is 32%, which would miss. The 31 on bare oxides and graphite were 18% off, which passes (rev-vdW-DF2 was 29% off, and misses). The 20 prefactors of desorption were 1.5 decades off, mostly too high, which only just passes, but is no better than guessing one value for all. The 16 free-energy barriers to a first reaction on metals were 26% off, mostly too low, which misses (rev-vdW-DF2 was 26% off, mostly too low, and misses). The 14 free-energy barriers to a layer's decomposition on metals were 51% off, mostly too high, which misses, and is no better than guessing one value for all (rev-vdW-DF2 was 50% off, and misses). The worst was four times too high, in a perfect layer that left its fragments no free site, and 3 more layers gave no value. The 10 chances that a precursor reacts at a collision were 4.2 decades off, too high in 8, which misses, and is no better than guessing one value for all (rev-vdW-DF2 was 4.0 decades off, too high in 8, and misses). About half of those references are our estimates from the dose that saturates a face, whereas the calculation is for its best site. The 12 chances that H₂ or CH₄ reacts at a collision with a metal were 1.6 decades off, too high in 12, which passes (rev-vdW-DF2 was 1.0 decades off, too high in 10, and passes). The 43 full layers' densities were 27% off, which misses. On metals the outcome was right for 42 of 43 molecules that react on heating, and 18 of 27 that leave whole, which misses. Another 5 of its slowest cases hadn't ended. No rate was checked for a precursor of Mo, Ru or Hf, on a native oxide, or for any precursor on a layer. The SiO₂ slab isn't in its lowest form. The values here count from the slab as it was prepared, unless they say otherwise.", "definitions": "Energies are electronic ones, in eV, with no zero-point term. A binding energy, a top and a reaction energy count from the surface and the molecule apart, and are negative where they lie lower. A reaction's top is its highest saddle, or what stands in for one, and its products may lie higher still. Its barrier is that top above the whole molecule's bound state, as it's given. No barrier was searched between that state and the gas or a path's start, so the desorption barrier is taken as the binding's size. A reaction's values are those of the site where its path was followed, and its product may lie lower at another. A table of the fastest reaction's rates takes each method's own fastest at each temperature. But on a layer each reaction's way in from the gas was followed too, and gives the top where it's the harder step. A layer's loss counts from the intact layer, with any co-reactant apart. It's that of one of the better-held molecules, so a weaker one may go sooner, and the last ones later. A method that has no value for it is given r²SCAN+rVV10's in the fates. Those and the uptakes are a freshly dosed layer's, before any co-reactant. A star marks what is bound to the surface, and ·H a molecule or ligand that has taken up a hydrogen.", "rates": {"about": "Rates are by transition-state theory, from each named method's energies on r²SCAN+rVV10's structures, with a value for each temperature. The spread is the range of the methods' logarithms. rev-vdW-DF2 and optB88-vdW are close kin, so their agreement shows little. Gases are ideal, with their translation, rigid rotation, symmetry number and spin. Calculated vibrations are r²SCAN+rVV10's harmonic ones, of the whole molecule and of the surface's light atoms that it engages. A small imaginary one counts as real, and any under 50 cm⁻¹ is raised to that. Estimated vibrations come from a rule of ours, which turns a gas's rigid motions into soft vibrations and is fitted to calculated ones, so their prefactors are only typical ones. On 919 calculated states, most of them outside that fit, it misses the free energy's thermal part by 12% on average (about 13-fold in a rate at 280 °C), and by far more with bulky ligands, so it's shifted to match a like calculated state where there is one. For a bulky precursor that is bonded or reacting on an insulator's layer, that shift instead comes from fits of ours to how tightly its structure is held, made on about 4,000 calculated states. With each face left out in turn, they miss those states' thermal part by 5% on average (about threefold in a rate at 250 °C). They're less sure in the most crowded states, and at a top that is no saddle. On a conductor's layer the same fits are used, and are less sure, since they were made on insulators. They're corrected there by half of their mean miss on the clean face, for that precursor or else for others. Every site is taken to cover 0.2 nm², to match the calculated one, to ignore its neighbours and to trap each molecule that strikes it while it's empty. Desorption follows from that by detailed balance. “At once” marks a constant over kT/h, about 10¹³ s⁻¹, where this theory fails and no spread is given. A reaction's rate is how fast an unreacted site is converted for good, if that were its only reaction. A product can fall back until its by-product leaves, or until a further step uses it up, which is assumed to take a second. Only the time that a site spends unreacted is counted, so a rate can exceed that step's. A layer's group that leaves as a molecule counts as lost only once it's in the gas. The rate includes the wait for a molecule, so it can't exceed the collisions, and methods that all reach that limit may still differ on the barrier. Tunnelling, other conformers and a weakly bound molecule's free gliding are left out, so the spread isn't the whole error. These are single steps on an ideal face, and not rates of growth.", "celsius": [150, 250, 350], "pressures_Pa": {"precursor": 10, "inhibitor": 100, "co-reactant": 100}}, "surfaces": {"oxidised Ru": {"is": "a disordered RuO₂ layer on Ru(0001), with 3.8 OH per nm² (a model of ruthenium's native oxide)", "note": "This is one patch of 1.6 nm², whose sites differ from each other and from other patches', and it has many forms of much the same energy. Its thickness and oxygen content were set, and not calculated. In r²SCAN+rVV10 some of its Ru have weak moments, which weren't checked against a measurement.", "work_function_eV": {"r²SCAN+rVV10": 5.54}}, "SiO₂": {"is": "amorphous SiO₂ with 4.1 OH per nm²", "note": "This is one patch of 1.5 nm² of one glass, whose sites differ from each other and from other patches'. It has strained small rings, and hollows about 5 Å deep.", "its_form_here": "These are the values of another form of the surface, 0.02 eV below the prepared one in r²SCAN+rVV10, to which it relaxed once a molecule was taken off.", "slab's_band_edges_from_the_vacuum_eV": {"r²SCAN+rVV10": {"highest_filled": -7.92, "lowest_empty": -1.73}, "HSE06-D3(BJ)": {"highest_filled": -8.86, "lowest_empty": -1.55}}}}, "precursor_on_the_clean_surfaces": {"oxidised Ru": {"cell": "1.57 nm², 132 atoms before the gas, 1×1 k-points and 540 eV", "whole_molecule": {"held_by": "3 bonds between its C and the face's Ru and 1 bond between its Ru and the face's O", "shortest_distances_Å": {"its C to the face's Ru": 1.89, "its Ru to the face's O": 1.97}, "its_most_stretched_bond": "Ru–C, by 44%", "bader_charge_of_the_bound_molecule_e": 0.23, "binding_energy_eV": {"r²SCAN+rVV10": -1.14, "rev-vdW-DF2": -0.59, "optB88-vdW": -0.79, "spread": "0.55 eV (48%)"}, "vibrations": "calculated", "desorption": {"log10_prefactor_per_second_at_250_C": 19.6, "log10_rate_constant_per_second": {"r²SCAN+rVV10": [7.1, 9.5, 11.1], "rev-vdW-DF2": ["at once", "at once", "at once"], "optB88-vdW": [11.3, 12.9, "at once"]}}}, "fastest_reaction_by_r²SCAN+rVV10_at_250_C": {"equation": "O–H* + Ru(tmm)(CO)₃ → O–Ru(CO)₃(tmm·H)*", "sort": "addition of the face's O–H to its tmm ligand and its Ru", "lengths_at_its_top_Å": {"O–H, parting": 1.0, "H–C, forming": 1.8, "Ru–O, forming": 2.73}, "bader_charge_of_the_gas's_atoms_at_its_end_e": 0.48, "reaction_energy_eV": {"r²SCAN+rVV10": -1.54, "rev-vdW-DF2": -1.25, "optB88-vdW": -1.56, "spread": "0.31 eV (20%)"}, "vibrations": "calculated", "log10_prefactor_per_second_at_250_C": 14.5}, "other_reactions": [{"equation": "Ru(tmm)(CO)₃ → Ru(tmm)(CO)₂* + CO*, and then CO leaves to the gas", "r²SCAN+rVV10": {"reaction_energy_with_the_by_product_in_the_gas_eV": 0.74}}, {"equation": "Ru(tmm)(CO)₃ → C₇H₅O₃Ru* + H*, by C–H scission", "r²SCAN+rVV10": {"reaction_energy_eV": -0.24}}, {"equation": "Ru(tmm)(CO)₃ → Ru(tmm)(CO)₂* + CO", "r²SCAN+rVV10": {"reaction_energy_with_the_by_product_in_the_gas_eV": 0.33, "the_same_with_the_product_settled_to_a_lower_form_which_the_rates_do_not_use_eV": -0.47}}, {"equation": "Ru(tmm)(CO)₃ → Ru(CO)₃* + tmm*", "r²SCAN+rVV10": {"reaction_energy_eV": -0.67}}]}, "SiO₂": {"cell": "1.45 nm², 101 atoms before the gas, 1×1 k-points and 540 eV", "whole_molecule": {"held_by": "1 hydrogen bond between its O and the face's H", "shortest_distances_Å": {"its O to the face's H": 2.04}, "bader_charge_of_the_bound_molecule_e": 0.04, "binding_energy_eV": {"r²SCAN+rVV10": -0.86, "rev-vdW-DF2": -0.73, "optB88-vdW": -1.06, "HSE06-D3(BJ)": -0.93, "ωB97M-V": -0.89, "spread": "0.33 eV (38%)"}, "vibrations": "calculated", "desorption": {"log10_prefactor_per_second_at_250_C": 17.6, "log10_rate_constant_per_second": {"r²SCAN+rVV10": [8.8, 10.5, 11.6], "rev-vdW-DF2": [10.3, 11.7, 12.7], "optB88-vdW": [6.3, 8.5, 9.9], "HSE06-D3(BJ)": [7.9, 9.8, 11.0], "ωB97M-V": [8.4, 10.2, 11.4], "spread": [4.0, 2.8]}}}, "fastest_reaction_by_r²SCAN+rVV10_at_250_C": {"equation": "O–H* + Ru(tmm)(CO)₃ → O–Ru(CO)₃(tmm·H)*", "doubts": ["Some of these results are doubtful; see the notes after them."], "sort": "addition of the face's O–H to its tmm ligand and its Ru", "lengths_at_its_top_Å": {"O–H, parting": 1.51, "H–C, forming": 1.3, "Ru–O, forming": 3.41}, "bader_charge_of_the_gas's_atoms_at_its_end_e": 0.73, "reaction_energy_eV": {"r²SCAN+rVV10": -1.23, "rev-vdW-DF2": -1.05, "optB88-vdW": -1.39, "HSE06-D3(BJ)": -1.19, "ωB97M-V": -1.33, "spread": "0.34 eV (28%)"}, "vibrations": "calculated", "log10_prefactor_per_second_at_250_C": 12.0, "notes_on_the_results": {"doubts": ["By r²SCAN+rVV10 at 250 °C its product mostly falls back, so its rate rests on the assumed further step, and would be higher if that is quicker.", "Its reaction energy is that of a lower form of the product, to which no way was calculated."]}}, "other_reactions": [{"equation": "Ru(tmm)(CO)₃ → Ru(tmm)(CO)₂* + CO", "doubts": ["Some of these results are doubtful; see the notes after them."], "r²SCAN+rVV10": {"reaction_energy_with_the_by_product_in_the_gas_eV": 0.93}, "notes_on_the_results": {"doubts": ["Its saddle is very loose, or another motion's."]}}]}}, "inhibitor_on_the_clean_surfaces": {"oxidised Ru": {"cell": "1.57 nm², 132 atoms before the gas, 1×1 k-points and 540 eV", "whole_molecule": {"held_by": "1 bond between its N and the face's Ru and 2 hydrogen bonds between its H and the face's O", "shortest_distances_Å": {"its N to the face's Ru": 2.12, "its H to the face's O": 1.83}, "its_most_stretched_bond": "N–C, by 3%", "bader_charge_of_the_bound_molecule_e": 0.29, "binding_energy_eV": {"r²SCAN+rVV10": -1.9, "rev-vdW-DF2": -1.52, "optB88-vdW": -1.77, "spread": "0.38 eV (20%)"}, "vibrations": "calculated", "desorption": {"log10_prefactor_per_second_at_250_C": 18.4, "log10_rate_constant_per_second": {"r²SCAN+rVV10": [-2.7, 1.4, 4.1], "rev-vdW-DF2": [1.8, 5.0, 7.1], "optB88-vdW": [-1.2, 2.5, 5.1], "spread": [4.5, 3.6, 3.0]}}}, "fastest_reaction_by_r²SCAN+rVV10_at_250_C": {"equation": "OH* + aniline → NHPh* + H₂O", "sort": "condensation of its N–H with the face's O–H group", "desorption_barrier_of_the_by_product_eV": {"r²SCAN+rVV10": 0.97, "rev-vdW-DF2": 0.82, "optB88-vdW": 0.84, "spread": "0.15 eV (15%)"}, "vibrations": "calculated", "notes_on_the_results": {"doubts": ["Its energy rises all the way to its products, with no transition state.", "A path with a saddle 0.39 eV lower was passed over, for its poorer product or its other stages."]}}, "other_reactions": [{"equation": "aniline → NHPh* + H*, by N–H scission", "no_result": "DFT followed it, but its top, its product or its rate was unsound, so its values are left out. As calculated it wasn't clearly faster than those that are given, though it might be."}]}, "SiO₂": {"cell": "1.45 nm², 101 atoms before the gas, 1×1 k-points and 540 eV", "whole_molecule": {"held_by": "1 hydrogen bond between its N and the face's H", "shortest_distances_Å": {"its N to the face's H": 1.73}, "bader_charge_of_the_bound_molecule_e": 0.11, "binding_energy_eV": {"r²SCAN+rVV10": -1.13, "rev-vdW-DF2": -1.03, "optB88-vdW": -1.3, "HSE06-D3(BJ)": -1.16, "ωB97M-V": -1.17, "spread": "0.27 eV (24%)"}, "vibrations": "calculated", "desorption": {"log10_prefactor_per_second_at_250_C": 17.4, "log10_rate_constant_per_second": {"r²SCAN+rVV10": [5.1, 7.5, 9.0], "rev-vdW-DF2": [6.3, 8.5, 9.9], "optB88-vdW": [3.1, 5.8, 7.7], "HSE06-D3(BJ)": [4.7, 7.2, 8.8], "ωB97M-V": [4.7, 7.1, 8.7], "spread": [2.7, 2.2]}}}, "fastest_reaction_by_r²SCAN+rVV10_at_250_C": {"equation": "OH* + aniline → NHPh* + H₂O", "doubts": ["Some of these results are doubtful; see the notes after them."], "sort": "condensation of its N–H with the face's O–H group", "lengths_at_its_top_Å": {"N–H, parting": 1.34, "O–H, parting": 1.34, "Si–N, forming": 1.85, "H–O, forming": 1.18}, "desorption_barrier_of_the_by_product_eV": {"r²SCAN+rVV10": 0.5, "rev-vdW-DF2": 0.38, "optB88-vdW": 0.46, "HSE06-D3(BJ)": 0.39, "ωB97M-V": 0.47, "spread": "0.12 eV (24%)"}, "vibrations": "calculated", "log10_prefactor_per_second_at_250_C": 11.8, "notes_on_the_results": {"doubts": ["An approximate top stands in for its transition state, so its rate is rough.", "Its top is a saddle that a separate search of ours found, and wasn't converged again here."]}}, "other_reactions": [{"equation": "aniline → NHPh* + H*, by N–H scission, opening one of the face's Si–O bonds", "r²SCAN+rVV10": {"reaction_energy_eV": -0.46}, "notes_on_the_results": {"doubts": ["At 250 °C its product mostly falls back."]}}]}}, "inhibitor_layers": {"oxidised Ru": {"form": "a layer of C₆H₆N from aniline, held by N–Ru bonds, in place of some of the face's OH (aniline + OH* → C₆H₆N* + H₂O)", "doubts": ["Some of these results are doubtful; see the notes after them."], "molecules_in_the_cell": 6, "molecules_per_nm2": 3.8, "height_Å": 4.5, "bonds_to_the_face": {"N–Ru": {"for_each_molecule": 1.8, "mean_Å": 2.09}}, "hydrogen_bonds": {"its N–H to the face's O": {"for_each_molecule": 0.3, "mean_Å": 2.11}}, "share_of_the_face_hidden_from_above": 0.87, "widest_opening_from_above_Å": 1.6, "widest_opening_with_one_missing_Å": 3.6, "energy_of_adding_the_first_eV": {"r²SCAN+rVV10": -0.81, "rev-vdW-DF2": -0.76, "optB88-vdW": -0.82, "spread": "0.06 eV (7%)"}, "loss_by_H₂": {"equation": "C₆H₆N* + H₂ → aniline + H*", "reaction_energy_with_the_by_product_in_the_gas_eV": {"r²SCAN+rVV10": 0.75, "rev-vdW-DF2": 0.72, "optB88-vdW": 0.92, "spread": "0.20 eV (27%)"}, "vibrations": "calculated", "log10_rate_per_molecule_per_second": {"r²SCAN+rVV10": [-4.0, -1.3, -0.5], "rev-vdW-DF2": [-3.5, -2.2, -1.3], "optB88-vdW": [-4.6, -2.5, -1.6], "spread": [1.1, 1.2, 1.1]}}, "notes_on_the_results": {"doubts": ["Its first molecule's energy is -0.81 eV in r²SCAN+rVV10, where the separate calculation of its reactions on the clean face gave -0.07, at another site or in another pose or cell.", "The layer with a hole lies 0.3 eV above the best packing of as many molecules, and one of its face's atoms is 1.0 Å from its place on the clean face. So the hole may be more reactive than a site that was never filled.", "The program warned of the cell with 5 molecules (changed spin)."]}}, "SiO₂": {"form": "a layer of C₆H₆N from aniline, held by N–Si bonds, in place of some of the face's OH (aniline + OH* → C₆H₆N* + H₂O)", "molecules_in_the_cell": 5, "molecules_per_nm2": 3.4, "height_Å": 3.9, "bonds_to_the_face": {"N–Si": {"mean_Å": 1.7}}, "hydrogen_bonds": {"the face's O–H to its N": {"for_each_molecule": 0.2, "mean_Å": 1.78}, "its N–H to the face's O": {"for_each_molecule": 0.2, "mean_Å": 2.17}}, "share_of_the_face_hidden_from_above": 0.81, "widest_opening_with_one_missing_Å": 4.3, "energy_of_adding_the_first_eV": {"r²SCAN+rVV10": 0.11, "rev-vdW-DF2": 0.12, "optB88-vdW": -0.07, "HSE06-D3(BJ)": -0.05, "ωB97M-V": 0.0, "spread": "0.19 eV (173%)"}, "notes_on_the_results": {"doubts": ["By r²SCAN+rVV10 this form wouldn't be taken up in 100 s at 100 Pa and then stay for a second, between 100 and 300 °C, so the layer may not form.", "At 200 °C, with the inhibitor at 100 Pa and what it gives off at 0.1 Pa, this layer's free energy is about 0.4 eV a cell above that of a layer of 1 molecule, by r²SCAN+rVV10 and a lone molecule's thermal terms. So it would fill only with more of the inhibitor, or less of that gas."]}}}, "precursor_on_a_full_layer": {"oxidised Ru": {"note": "These take the layer as given, though r²SCAN+rVV10 doesn't show it to stay at 150 °C.", "cell": "1.57 nm², with 198 atoms in the slab and its layer, 1×1 k-points and a cutoff of 540 eV", "not_searched": ["The layer leaves no site for addition of the face's O–H to its tmm ligand and its Ru.", "The clean face's reaction Ru(tmm)(CO)₃ → Ru(CO)₃* + tmm* wasn't searched here.", "The clean face's reaction Ru(tmm)(CO)₃ → C₇H₅O₃Ru* + H*, by C–H scission wasn't searched here.", "The clean face's reaction Ru(tmm)(CO)₃ → Ru(tmm)(CO)₂* + CO*, and then CO leaves to the gas wasn't searched here."], "whole_molecule": {"held_by": "no bond or hydrogen bond, going by distances", "shortest_distances_Å": {"its C to an inhibitor's H": 2.68}, "height_of_its_Ru_above_the_undisturbed_layer's_highest_heavy_atom_Å": 1.3, "bader_charge_of_the_bound_molecule_e": -0.03, "binding_energy_eV": {"r²SCAN+rVV10": -0.53, "rev-vdW-DF2": -0.4, "optB88-vdW": -0.65, "spread": "0.25 eV (47%)"}, "vibrations": "estimated", "desorption": {"log10_rate_constant_per_second": {"r²SCAN+rVV10": [12.5, "at once", "at once"], "rev-vdW-DF2": ["at once", "at once", "at once"], "optB88-vdW": [11.1, 12.3, "at once"]}}}}, "SiO₂": "It wasn't calculated, since this layer isn't shown to stay at any of these temperatures, by any of the methods."}, "precursor_on_a_layer_with_one_molecule_missing": {"oxidised Ru": {"note": "These take the layer as given, though r²SCAN+rVV10 doesn't show it to stay at 150 °C.", "cell": "1.57 nm², with 187 atoms in the slab and its layer, 1×1 k-points and a cutoff of 540 eV", "not_searched": ["The clean face's reaction Ru(tmm)(CO)₃ → Ru(CO)₃* + tmm* wasn't searched here.", "The clean face's reaction Ru(tmm)(CO)₃ → C₇H₅O₃Ru* + H*, by C–H scission wasn't searched here.", "The clean face's reaction Ru(tmm)(CO)₃ → Ru(tmm)(CO)₂* + CO*, and then CO leaves to the gas wasn't searched here."], "whole_molecule": {"held_by": "no bond or hydrogen bond, going by distances", "shortest_distances_Å": {"its H to the face's O": 2.3}, "height_of_its_Ru_above_the_undisturbed_layer's_highest_heavy_atom_Å": -0.7, "bader_charge_of_the_bound_molecule_e": -0.02, "binding_energy_eV": {"r²SCAN+rVV10": -0.92, "rev-vdW-DF2": -0.78, "optB88-vdW": -1.13, "spread": "0.35 eV (38%)"}, "vibrations": "estimated", "desorption": {"log10_prefactor_per_second_at_250_C": 17.6, "log10_rate_constant_per_second": {"r²SCAN+rVV10": [7.9, 9.8, 11.0], "rev-vdW-DF2": [9.6, 11.1, 12.1], "optB88-vdW": [5.4, 7.7, 9.3], "spread": [4.2, 3.4, 2.8]}}}, "other_reactions": [{"equation": "O–H* + Ru(tmm)(CO)₃ → O–Ru(CO)₃(tmm·H)*, where the product has changes beyond this equation (1 C–O bond formed with the face's O)", "doubts": ["Some of these results are doubtful; see the notes after them."], "r²SCAN+rVV10": {"reaction_energy_eV": -0.41}, "notes_on_the_results": {"doubts": ["At 250 °C its product mostly falls back.", "Other bonds changed too, or an inhibitor was pushed up, and the energies include that."]}}]}, "SiO₂": "It wasn't calculated, since this layer isn't shown to stay at any of these temperatures, by any of the methods."}, "comparison": {"about": "These are calculated steps on ideal slabs, and no forecast of whether or where a film grows, even where the methods agree. A rule that we built on such steps called 22 of 50 published cases of selective deposition rightly (44%), where always saying “no selectivity” gets 25. What follows comes from the same states as the rates above. The precursor's uptake is how often an empty site gains it for at least a second. Where the bound molecule stays that long, every collision is assumed to count, less any that a calculated saddle before that state turns back. Otherwise it's the collisions times the chance of its likeliest reaction that leaves its central atom there. It has a range where a product can fall back or carry that atom off, or where the whole molecule, if it ignored its neighbours, would fill most sites but leaves within a second, as the further step that uses that state up takes a second or no time. Where r²SCAN+rVV10 has a by-product leave within that second, its calculated exit is the further step, and gives no range. By our own criterion the inhibitor stays where a lone molecule takes the layer's form within 100 s at 100 Pa, and then can't return to the gas within a second. A form that loses an H to a metal, or an acidic one to a bare metallic nitride's N or a metal's adsorbed O (whose hop to the metal is assumed), stays instead unless it's over 0.2 eV uphill in free energy, with that H adsorbed or gone as H₂ at 0.1 Pa, and always where we lack the H's energy. The layer is then taken to be complete, unless heat removes one of its molecules, or takes one over the top of a scission on a metal (other than a β hydrogen's), within a second, which may only thin it, and the precursor then has no rate. Nor has it where a form that wouldn't last crosses such a top, or loses one of two fragments other than H, sooner than it returns to the gas. Otherwise, where no form stays the surface is taken to be clean, though a few molecules may still break there, and where only another form does, whose layer wasn't calculated, the precursor has no rate. A layer is full by our own cut-off on what a further molecule gains, and a missing molecule's site is as it was before the inhibitor came. Further bonds, cross-links and reactions of a molecule's leftover ligands are left out, and only a few sorts of loss were searched. A form that has given off a by-product is assumed not to return, though on a hydroxylated oxide it might, by taking a neighbouring OH's proton.", "the_inhibitor's_fate": {"oxidised Ru": {"note": "These leave out its decomposition, which has no calculated rate.", "r²SCAN+rVV10": ["stays in another form", "stays unless it decomposes", "stays unless it decomposes"], "rev-vdW-DF2": ["stays unless it decomposes", "stays unless it decomposes", "stays unless it decomposes"], "optB88-vdW": ["stays in another form", "stays unless it decomposes", "stays unless it decomposes"]}, "SiO₂": {"r²SCAN+rVV10": ["reacts too slowly to stay", "reacts too slowly to stay", "reacts too slowly to stay"], "rev-vdW-DF2": ["reacts too slowly to stay", "reacts too slowly to stay", "reacts too slowly to stay"], "optB88-vdW": ["reacts too slowly to stay", "reacts too slowly to stay", "reacts too slowly to stay"], "HSE06-D3(BJ)": ["reacts too slowly to stay", "reacts too slowly to stay", "reacts too slowly to stay"], "ωB97M-V": ["reacts too slowly to stay", "reacts too slowly to stay", "reacts too slowly to stay"]}}, "log10_of_the_precursor's_uptake_on_oxidised Ru_over_that_on_SiO₂": {"without the inhibitor": {"r²SCAN+rVV10": [2.9, 3.1, "0.5 to 4.8"], "rev-vdW-DF2": [1.5, "0.7 to 2.5", "-1.2 to 4.7"], "optB88-vdW": [1.0, "0.4 to 2.1", "-1.5 to 4.3"], "spread": [1.9, 2.7, 2.0]}}, "at_250_C": {"the inhibitor": "By r²SCAN+rVV10, on oxidised Ru the inhibitor stays unless it decomposes, and on SiO₂ it reacts too slowly to stay. On oxidised Ru H₂ removes a better-held molecule of the layer in very roughly 10^1 s (C₆H₆N* + H₂ → aniline + H*, +0.8 eV). What that leaves can differ from the calculated gap. On oxidised Ru no rate is given for the layer's loss by heat. On SiO₂ the inhibitor would react in about 10^4.9 s, so a longer dose or a slightly lower barrier would leave some of it. On SiO₂ the inhibitor's own barrier is rough, as its top is no saddle.", "without the inhibitor": "By r²SCAN+rVV10, on oxidised Ru the precursor is taken up by reacting (O–H* + Ru(tmm)(CO)₃ → O–Ru(CO)₃(tmm·H)*), at about 10^-1 s⁻¹. On oxidised Ru that reaction may have an easier way than the one that is given, so the rate may be too low. On SiO₂ the precursor is taken up by reacting (O–H* + Ru(tmm)(CO)₃ → O–Ru(CO)₃(tmm·H)*), at about 10^-4 s⁻¹. Its calculated uptake is at least tenfold faster on oxidised Ru by r²SCAN+rVV10, but left undecided between the two by rev-vdW-DF2 and optB88-vdW."}}, "run_times": {"about": "Measured hours of all the calculations that this pair draws on, most of which other records share. A card is a GPU.", "programs": ["dft", "dft", "PET-MAD-S 1.6.0", "PET-OMat-S 1.0.0", "dft-python", "dft-python", "simple-dftd3 1.7"], "r²SCAN+rVV10": {"core_hours": 3856.75, "card_hours": 5.85}, "rev-vdW-DF2": {"core_hours": 493.62}, "optB88-vdW": {"core_hours": 474.1}, "HSE06-D3(BJ)": {"core_hours": 3.92, "card_hours": 0.13}, "ωB97M-V": {"core_hours": 11.46, "card_hours": 0.27}, "searches, and other runs": {"core_hours": 2063.03, "card_hours": 0.26}}}